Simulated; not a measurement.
{"formula": "C14H8Cd3N10S6", "space_group": "P-1", "property": "refractive index and optical absorption", "method": {"name": "r²SCAN+rVV10 by independent particles, moved to HSE06's gap, without excitons, local fields, phonons or spin–orbit coupling", "program": "dft", "known_error": "In our tests on 54 crystals with direct gaps over 1.2 eV, it missed the refractive index measured below the gap by 3% on average, while Abbe numbers were about a quarter too high, and absorption near the edge was often only half the measured."}, "notes": ["Local fields, which are strong in a molecule or a molecular ion, would lower the index most along its bonds, and can halve the birefringence.", "The onsets share the error of HSE06's gap. In our tests on 150 semiconductors to which it gave 1 to 4 eV, HSE06 missed the measured gap by 0.3 eV on average, and was up to about 1 eV too narrow in ionic ones.", "Coordinates of k are in the reciprocal axes of the conventional cell.", "The remaining notes are on the crystal's structure and ground state.", "The gap in r²SCAN+rVV10 is typically 20 to 30% too narrow, by our tests."], "structure": {"cell": {"a": 6.784, "b": 9.188, "c": 10.599, "alpha": 107.84, "beta": 91.27, "gamma": 104.22}, "sites": [["Cd", "1a", 0, 0, 0], ["Cd", "1e", 0.5, 0.5, 0], ["Cd", "1f", 0.5, 0, 0.5], ["C", "2i", 0.1277, 0.2928, 0.2889], ["C", "2i", 0.2127, 0.3683, 0.4198], ["C", "2i", 0.2471, 0.6643, 0.2517], ["C", "2i", 0.2642, 0.0863, 0.2784], ["C", "2i", 0.2621, 0.1377, 0.7741], ["C", "2i", 0.3074, 0.7693, 0.8991], ["C", "2i", 0.3213, 0.2897, 0.4752], ["N", "2i", 0.1525, 0.1514, 0.2187], ["N", "2i", 0.258, 0.882, 0.9607], ["N", "2i", 0.3006, 0.6025, 0.1493], ["N", "2i", 0.3268, 0.0632, 0.6824], ["N", "2i", 0.3473, 0.1493, 0.4043], ["H", "2i", 0.0378, 0.3454, 0.2387], ["H", "2i", 0.193, 0.4828, 0.4764], ["H", "2i", 0.2885, 0.9736, 0.2201], ["H", "2i", 0.3887, 0.338, 0.5782], ["S", "2i", 0.1662, 0.2415, 0.9002], ["S", "2i", 0.1685, 0.7476, 0.3935], ["S", "2i", 0.3728, 0.6129, 0.8095]], "relaxed_in": "r²SCAN+rVV10", "starting_structure": "a measured one from the Crystallography Open Database"}, "values": {"refractive_index_at_long_wavelengths": 1.86, "electronic_permittivity": 3.45, "refractive_index_at_589_nm": 1.91, "refractive_index_at_589_nm_by_polarisation": {"at 42° from a": 1.69, "at 36° from c": 1.81, "at 55° from b": 2.19}, "birefringence_at_long_wavelengths": 0.452, "birefringence_at_589_nm": 0.495, "abbe_number": 23, "onset_of_direct_absorption_at_1_per_μm_eV": 3.79, "onset_above_band_gap_eV": 0.11, "onset_of_direct_absorption_at_10_per_μm_eV": 5.41, "direct_absorption_at_589_nm_per_μm": 0, "efficiency_of_an_ideal_solar_cell_0.5_μm_thick_by_direct_absorption_percent": 0.4}, "ground_state": {"method": "r²SCAN+rVV10", "program": "dft", "energy_above_hull_meV_per_atom": 264, "magnetic_order": "none"}, "notes_on_the_results": {"notes": ["Every transition is moved up by 0.89 eV, which makes the least direct gap 3.70 eV, as in HSE06. The band gap in HSE06 is 3.68 eV, and without phonons nothing is absorbed between the two.", "The transition across r²SCAN+rVV10's least direct gap, at a point near k = (−0.5, 0.13, 0.17), is forbidden or nearly so: its Kane energy 2|p|²/m is under 0.01 eV. The first transition at that point whose mean Kane energy is 1 eV or more lies 2.24 eV higher.", "Some polarisation reaches 1 per μm at 3.74 eV, and at 3.83 eV all of them do, a spread of 0.09 eV. The first polarisation lies at 44° from b and the last at 33° from c, 53° apart.", "Up to 11 eV, the mean ε₂, smoothed, has peaks of 0.63 at 4.6 eV and 8.3 at 6.6 eV."]}, "run_times": {"this_property": ["HSE06 single point with band energies (41 atoms, 18 k-points, bands at 7 k-points): 41 s on 32 vCPUs (AMD EPYC).", "r²SCAN+rVV10 single point with independent-particle optics, 2 runs (41 atoms, 36 k-points): 37 s (1 k-point for the optics, 66 empty bands) and 7.2 min (127 empty bands) on 16 vCPUs (AMD EPYC).", "Together these used 2.4 vCPU-hours."]}}